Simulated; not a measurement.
{"formula": "Zr2Ni3Al5", "space_group": "Cmc2_1", "property": "electric field gradients and quadrupole couplings", "method": {"name": "r²SCAN", "program": "our DFT code", "known_error": "In our tests on 74 crystals, 83 quadrupole couplings of various elements lay typically 10% from the measured ones, and within 25% four times in five, though small ones can be far off."}, "notes": ["The gradients are for atoms at rest. Vzz is the tensor's principal value of largest size. A coupling is the size of eQVzz/h, for the isotope's tabulated quadrupole moment Q (Stone, IAEA, INDC(NDS)-0833, 2021). A site's number counts its element's sites in the structure's order."], "caution": "Some of these results are doubtful; see the notes after them.", "structure": {"cell": {"a": 4.007, "b": 23.742, "c": 6.35}, "sites": [["Zr", "4a", 0, 0.0221, 0], ["Zr", "4a", 0, 0.3271, 0.0381], ["Ni", "4a", 0, 0.1081, 0.7481], ["Ni", "4a", 0, 0.2737, 0.5499], ["Ni", "4a", 0, 0.4525, 0.7772], ["Al", "4a", 0, 0.0974, 0.3643], ["Al", "4a", 0, 0.2077, 0.8415], ["Al", "4a", 0, 0.2126, 0.251], ["Al", "4a", 0, 0.3748, 0.5153], ["Al", "4a", 0, 0.4466, 0.1667]], "relaxed_in": "r²SCAN", "starting_structure": "a calculated one from the Alexandria database"}, "values": {"sites": {"Zr1": {"Vzz_1e21_V_per_m2": -6.82, "asymmetry": 0.66, "isotope": "91Zr", "quadrupole_coupling_size_MHz": 29.0, "highest_NQR_line_MHz": 8.13}, "Zr2": {"Vzz_1e21_V_per_m2": 5.8, "asymmetry": 0.43, "isotope": "91Zr", "quadrupole_coupling_size_MHz": 24.7, "highest_NQR_line_MHz": 7.16}, "Ni1": {"Vzz_1e21_V_per_m2": 2.29, "asymmetry": 0.95, "isotope": "61Ni", "quadrupole_coupling_size_MHz": 8.99, "highest_NQR_line_MHz": 5.13}, "Ni2": {"Vzz_1e21_V_per_m2": 2.01, "asymmetry": 0.35, "isotope": "61Ni", "quadrupole_coupling_size_MHz": 7.87, "highest_NQR_line_MHz": 4.01}, "Ni3": {"Vzz_1e21_V_per_m2": 1.77, "asymmetry": 0.51, "isotope": "61Ni", "quadrupole_coupling_size_MHz": 6.91, "highest_NQR_line_MHz": 3.61}, "Al1": {"Vzz_1e21_V_per_m2": 3.24, "asymmetry": 0.41, "Vzz_axis": "at 86° to its shortest bond (to Ni)", "isotope": "27Al", "quadrupole_coupling_size_MHz": 11.5, "highest_NQR_line_MHz": 3.35}, "Al2": {"Vzz_1e21_V_per_m2": 1.04, "asymmetry": 0.89, "Vzz_axis": "at 17° to its shortest bond (to Ni)", "isotope": "27Al", "quadrupole_coupling_size_MHz": 3.68, "highest_NQR_line_MHz": 0.99}, "Al3": {"Vzz_1e21_V_per_m2": 1.79, "asymmetry": 0.03, "Vzz_axis": "at 41° to its shortest bond (to Ni)", "isotope": "27Al", "quadrupole_coupling_size_MHz": 6.36, "highest_NQR_line_MHz": 1.91}, "Al4": {"Vzz_1e21_V_per_m2": -2.6, "asymmetry": 0.26, "Vzz_axis": "at 20° to its shortest bond (to Ni)", "isotope": "27Al", "quadrupole_coupling_size_MHz": 9.22, "highest_NQR_line_MHz": 2.73}, "Al5": {"Vzz_1e21_V_per_m2": 1.35, "asymmetry": 0.13, "Vzz_axis": "along c (towards a neighbouring Ni)", "isotope": "27Al", "quadrupole_coupling_size_MHz": 4.78, "highest_NQR_line_MHz": 1.43}}}, "ground_state": {"method": "r²SCAN", "program": "our DFT code", "energy_above_hull_meV_per_atom": 42, "magnetic_order": "none"}, "notes_on_the_results": {"notes": ["By Löwdin's projections, Al1's p orbital along the axis of Vzz holds 0.67 electrons, and the two across it 0.87 each on average; Al3's p orbital along the axis of Vzz holds 0.73 electrons, and the two across it 0.82 each on average; Al4's p orbital along the axis of Vzz holds 0.88 electrons, and the two across it 0.73 each on average. These counts move charge from anions to cations, so they compare only between sites with like neighbours, and to about 0.03 electron. In our tests such counts followed large changes of a gradient, but not always those of about 10%.", "The gradient at Ni1, Ni2 and Ni3 is less sure than the known error says. In our repeats of gradients over 0.3 × 10²¹ V/m² that passed our other checks, our DFT code's and VASP's sizes differed by over a quarter at 17 of 48 sites of Ni and 12 of 44 of Ir, against 4% of all others.", "At Zr1, Zr2, Ni1, Ni2 and Ni3, a coarser mesh of k-points may change the gradient by up to a quarter, or by 0.04 × 10²¹ V/m² where it is small.", "Where the asymmetry is near 1, Vzz's sign and axis say little."]}, "run_times": {"this_property": ["Our DFT code, r²SCAN single point with electric field gradients, 2 runs (20 atoms): 41 s (336 k-points) and 51 s (640 k-points) on 16 vCPUs (AMD EPYC).", "Our DFT code, r²SCAN single point (20 atoms, 336 k-points): 42 s on 16 vCPUs (AMD EPYC).", "Together these used 36 vCPU-minutes."]}}